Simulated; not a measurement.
{"material": "amorphous SiO₂/largely crystalline HfO₂ with an oxide layer of 75% Nb and 25% Sc", "family": "dipole layers between amorphous silica and largely crystalline hafnia", "design": {"dopant": "Sc", "codopant": "Nb", "share": 75}, "added_cations_1e14_per_cm2": {"Nb": 5.44, "Sc": 1.81}, "method": "Learned potentials made this structure. NEP89 quenched the two films, and PET-MAD relaxed them, and then, with every mass set to 25 u, melted the middle of the stack at 5000 K, held it at 3200 K for 4.5 ps, cooled it to 1400 K in 9 ps and then to 100 K, and relaxed it. r²SCAN at 500 eV (PAW, Γ point, dipole correction) then relaxed it for up to 12 steps, towards 0.12 eV/Å. Atoms tagged 0 stayed where the potentials put them, and those tagged 2 moved as one body. The undoped stacks' and crystalline oxides' values were calculated beforehand in the DFT code, with the same PAW files. A threshold shift is the vacuum step of a blank, which is the same stack with a layer of HfO₂, less this stack's.", "check_against_measurements": "This method missed its check: for six elements, differences between mean shifts were 0.32 V off, where 0.25 was allowed and predicting no change gives 0.44. That supports a large change's direction, and not its size. The other quantities are unchecked. No measured shift was compared for Nb. Measured with Sc alone, in other stacks: −0.05 V for a whole film of its oxide, with fixed charge taken out (Adachi et al., ECS Transactions 11(4), 157, 2007).", "limits": "There is no silicon channel, gate metal or fixed charge, and the layer was put at the interface by hand. The potentials have no explicit long-range electrostatics. PET-MAD's energies favour large dipoles more than r²SCAN's do, so it probably exaggerates differences between layers. The slab's free faces can set its gap. The melt's height is fixed by an assumed volume for each oxide, which the added thickness mostly repeats.", "note": "This is one small glass. Its step scatters from glass to glass by 0.6 to 1.2 V, depending on the layer, so only the mean of many is a prediction. A state's shares are as the DFT code divides it among the atoms, and another division would give other shares.", "zero_of_the_shifts": "The blank only adds HfO₂ to HfO₂, which should shift nothing, yet its vacuum step lies 0.26 ± 0.05 V from that of the stack with no layer, for an unknown cause. So the zero of these shifts is unsure by about that much, and those from the blank were mostly more negative than the measured ones. This layer's mean shift is negative from the blank and positive from the stack with no layer, so the calculation doesn't show which way it moves a threshold.", "threshold_shift_of_all_cells_V": {"mean": -0.205, "standard_error": 0.066, "cells": 126, "mean_from_the_stack_with_no_layer": 0.056}, "r2SCAN": {"vacuum_step_hafnia_less_silica_eV": -2.53, "slab_gap_eV": 3.375, "highest_filled_state_shares": {"O": 0.95, "Si": 0.03, "Hf": 0.0, "Nb": 0.01, "Sc": 0.0}, "lowest_empty_state_shares": {"O": 0.32, "Si": 0.0, "Hf": 0.04, "Nb": 0.63, "Sc": 0.0}, "threshold_shift_V": 1.428, "largest_force_left_eV_per_angstrom": 0.434, "dopants": {"Nb": {"effective_coordination_number": 4.71, "oxygen_bond_angstrom": 1.916, "share_of_its_oxygens_on_Si": 0.18, "share_of_its_oxygens_on_Hf": 0.68}, "Sc": {"effective_coordination_number": 4.74, "oxygen_bond_angstrom": 2.055, "share_of_its_oxygens_on_Si": 0.12, "share_of_its_oxygens_on_Hf": 0.75}}, "Si_O_Si_bridges": 44, "oxygens_on_one_Si": 8, "O_O_bonds": 0}, "structure_from_the_learned_potentials": {"cell_angstrom": [10.5, 10.5, 30.0], "elements": "O Si O Si O O Si Si O Si O Si O O O O Si O O O O Si Si O O O Si O O O O O Si O O O O Si O O O O Si O O Si Si Si O O O Si O O Si O O O O O O Si Si O O O O O Si Si Si Si O O O O O Hf O Hf O Hf O O O O Hf O O O Hf O O O Hf Hf O O O O O Hf O O O Hf O O O O O Hf Hf Hf Hf Hf Hf O O Hf O O O O Hf Hf O Hf O O Hf O Hf O O O O Hf Hf Hf O O O O O O O O O Nb O O O Nb O O Sc O Nb Nb O Sc O Nb O O O O Nb O", "tags": "11000111100000111010100001100110101010001001010000001100100111111111110012121112111122121221121111122122122212211212212221221212222211112212121111111111111111111111111111", "positions_angstrom": [[2.36, 0.285, 13.641], [6.614, 2.132, 11.333], [5.775, 4.204, 5.75], [0.482, 7.724, 6.394], [7.397, 4.171, 7.76], [3.068, 3.516, 10.013], [5.682, 10.027, 11.124], [5.638, 8.049, 13.479], [5.831, 3.31, 12.064], [7.151, 4.893, 6.314], [1.87, 5.605, 8.629], [2.647, 4.184, 8.639], [4.549, 8.046, 6.652], [10.038, 4.964, 7.625], [6.899, 2.561, 9.813], [6.914, 5.344, 10.92], [6.345, 6.563, 10.053], [0.224, 9.252, 5.849], [7.555, 7.656, 9.911], [6.677, 8.81, 7.764], [5.448, 1.038, 11.548], [1.114, 0.074, 6.302], [10.056, 5.0, 5.994], [2.691, 8.866, 8.555], [0.391, 0.531, 7.67], [1.311, 4.391, 11.656], [2.788, 3.849, 11.543], [0.072, 7.45, 7.969], [1.223, 1.496, 5.521], [10.206, 5.892, 10.149], [0.331, 1.445, 12.254], [8.544, 4.627, 5.49], [2.883, 9.14, 10.172], [0.797, 4.043, 5.514], [2.818, 2.36, 12.202], [3.434, 2.932, 5.805], [6.933, 10.156, 10.105], [5.918, 7.465, 7.283], [4.088, 4.281, 7.904], [10.306, 6.548, 5.512], [5.144, 4.647, 14.186], [8.363, 1.619, 7.855], [0.286, 5.98, 8.65], [9.487, 3.615, 11.275], [2.669, 10.062, 6.355], [0.437, 5.67, 14.282], [9.507, 0.617, 8.478], [7.537, 9.067, 9.11], [5.611, 6.534, 8.575], [2.092, 7.518, 6.342], [8.942, 9.605, 8.582], [4.738, 3.371, 6.708], [8.065, 1.633, 11.939], [9.813, 1.266, 9.934], [7.131, 2.637, 8.245], [1.788, 3.089, 7.767], [7.933, 4.149, 13.623], [5.706, 2.26, 7.478], [6.842, 6.506, 6.346], [6.626, 6.779, 13.296], [4.439, 9.518, 10.263], [9.557, 1.983, 11.362], [3.75, 6.853, 11.765], [5.099, 7.093, 10.936], [3.642, 5.214, 11.917], [2.594, 7.724, 10.99], [6.03, 9.218, 12.451], [2.114, 10.384, 10.966], [1.905, 0.978, 12.203], [10.345, 4.974, 11.48], [1.808, 2.898, 6.13], [3.081, 8.616, 6.989], [1.993, 2.898, 20.537], [1.978, 9.085, 24.506], [0.583, 8.553, 19.48], [5.478, 9.083, 24.502], [5.538, 8.062, 20.622], [0.165, 6.637, 20.258], [5.452, 5.531, 20.887], [3.729, 2.686, 24.068], [8.87, 2.81, 20.368], [3.694, 1.711, 20.414], [2.01, 0.347, 20.752], [2.07, 0.667, 16.811], [3.731, 4.155, 22.678], [7.23, 4.154, 22.687], [3.527, 4.645, 15.33], [1.987, 6.642, 24.451], [3.309, 8.488, 19.383], [0.228, 4.158, 22.69], [7.228, 2.681, 24.073], [8.953, 5.512, 20.848], [7.058, 3.091, 18.652], [8.978, 6.641, 24.458], [3.875, 6.904, 20.513], [0.238, 1.958, 20.43], [5.517, 2.844, 20.659], [9.124, 8.028, 20.754], [2.024, 5.763, 20.809], [1.982, 3.834, 24.498], [7.232, 1.429, 22.487], [5.385, 9.523, 19.141], [3.736, 6.683, 22.492], [0.22, 1.432, 22.492], [0.047, 6.852, 15.335], [5.481, 5.272, 22.975], [0.226, 9.404, 22.693], [7.231, 6.682, 22.496], [2.041, 5.458, 14.311], [3.727, 9.403, 22.686], [8.976, 3.832, 24.506], [8.748, 4.407, 18.963], [5.456, 4.298, 19.188], [3.73, 7.934, 24.079], [1.956, 10.041, 18.645], [0.228, 7.937, 24.086], [8.978, 5.273, 22.982], [9.437, 9.046, 17.497], [5.479, 1.389, 24.438], [7.228, 7.934, 24.083], [3.727, 1.428, 22.487], [8.8, 0.281, 20.737], [7.23, 9.401, 22.688], [5.48, 6.639, 24.452], [0.151, 7.485, 17.178], [0.227, 2.685, 24.076], [3.719, 3.232, 18.996], [5.479, 0.017, 22.969], [0.23, 6.684, 22.501], [8.976, 9.085, 24.51], [1.977, 0.021, 22.975], [5.476, 3.831, 24.499], [7.32, 7.048, 20.39], [7.424, 8.812, 19.204], [0.303, 4.04, 19.285], [5.193, 3.599, 16.969], [1.976, 1.393, 24.443], [8.976, 0.021, 22.976], [7.13, 1.664, 20.297], [1.981, 5.274, 22.976], [2.987, 2.681, 15.0], [8.974, 1.39, 24.449], [5.514, 0.287, 20.852], [3.922, 5.74, 18.852], [4.081, 7.551, 13.201], [0.137, 0.573, 18.947], [9.216, 3.675, 17.21], [2.296, 4.272, 17.067], [7.664, 5.671, 15.998], [2.144, 4.433, 18.858], [1.506, 6.356, 18.392], [3.818, 0.436, 18.816], [10.256, 4.304, 14.862], [8.509, 4.127, 15.544], [5.224, 8.21, 17.64], [1.866, 8.61, 17.087], [3.342, 7.324, 17.543], [9.52, 6.386, 18.526], [3.071, 0.947, 15.326], [9.284, 9.434, 19.36], [7.016, 5.691, 18.884], [6.138, 7.098, 16.233], [5.828, 8.524, 14.991], [6.113, 2.006, 16.931], [4.306, 6.292, 16.163], [4.91, 0.884, 15.946], [7.44, 2.392, 15.752], [10.204, 5.894, 12.822], [6.478, 4.896, 12.847], [6.545, 0.707, 18.439]]}, "structure_after_r2SCAN": {"cell_angstrom": [10.5, 10.5, 30.0], "elements": "O Si O Si O O Si Si O Si O Si O O O O Si O O O O Si Si O O O Si O O O O O Si O O O O Si O O O O Si O O Si Si Si O O O Si O O Si O O O O O O Si Si O O O O O Si Si Si Si O O O O O Hf O Hf O Hf O O O O Hf O O O Hf O O O Hf Hf O O O O O Hf O O O Hf O O O O O Hf Hf Hf Hf Hf Hf O O Hf O O O O Hf Hf O Hf O O Hf O Hf O O O O Hf Hf Hf O O O O O O O O O Nb O O O Nb O O Sc O Nb Nb O Sc O Nb O O O O Nb O", "tags": "11000111100000111010100001100110101010001001010000001100100111111111110012121112111122121221121111122122122212211212212221221212222211112212121111111111111111111111111111", "positions_angstrom": [[2.164, 0.413, 13.696], [6.586, 2.18, 11.334], [5.775, 4.204, 5.75], [0.482, 7.724, 6.394], [7.397, 4.171, 7.76], [2.973, 3.56, 10.048], [5.659, 10.06, 11.13], [5.622, 8.087, 13.519], [5.803, 3.334, 12.11], [7.151, 4.893, 6.314], [1.87, 5.605, 8.629], [2.647, 4.184, 8.639], [4.549, 8.046, 6.652], [10.038, 4.964, 7.625], [6.897, 2.609, 9.82], [6.829, 5.356, 10.958], [6.312, 6.578, 10.064], [0.224, 9.252, 5.849], [7.537, 7.655, 9.921], [6.677, 8.81, 7.764], [5.417, 1.086, 11.488], [1.114, 0.074, 6.302], [10.056, 5.0, 5.994], [2.691, 8.866, 8.555], [0.391, 0.531, 7.67], [1.239, 4.434, 11.813], [2.708, 3.896, 11.576], [0.072, 7.45, 7.969], [1.223, 1.496, 5.521], [10.221, 5.897, 10.153], [0.267, 1.509, 12.238], [8.544, 4.627, 5.49], [2.852, 9.178, 10.17], [0.797, 4.043, 5.514], [2.774, 2.388, 12.199], [3.434, 2.932, 5.805], [6.916, 10.142, 10.113], [5.918, 7.465, 7.283], [4.088, 4.281, 7.904], [10.306, 6.548, 5.512], [4.919, 4.831, 14.205], [8.363, 1.619, 7.855], [0.286, 5.98, 8.65], [9.432, 3.658, 11.272], [2.669, 10.062, 6.355], [0.166, 5.934, 14.319], [9.507, 0.617, 8.478], [7.537, 9.067, 9.11], [5.611, 6.534, 8.575], [2.092, 7.518, 6.342], [8.942, 9.605, 8.582], [4.738, 3.371, 6.708], [8.026, 1.67, 11.953], [9.781, 1.288, 9.931], [7.131, 2.637, 8.245], [1.788, 3.089, 7.767], [7.752, 4.259, 13.772], [5.706, 2.26, 7.478], [6.842, 6.506, 6.346], [6.615, 6.838, 13.236], [4.404, 9.55, 10.288], [9.5, 2.026, 11.341], [3.708, 6.905, 11.767], [5.049, 7.127, 10.921], [3.578, 5.264, 11.922], [2.552, 7.781, 11.01], [5.96, 9.298, 12.502], [2.078, 10.424, 10.98], [1.83, 1.032, 12.19], [10.281, 5.017, 11.511], [1.808, 2.898, 6.13], [3.081, 8.616, 6.989], [1.236, 3.288, 20.166], [1.37, 9.597, 24.455], [0.008, 8.955, 19.339], [4.87, 9.595, 24.451], [4.94, 8.558, 20.585], [-0.431, 7.032, 20.159], [4.873, 6.032, 20.83], [3.121, 3.198, 24.017], [8.358, 3.28, 20.226], [3.074, 2.194, 20.347], [1.393, 0.813, 20.729], [1.529, 1.123, 16.771], [3.123, 4.667, 22.626], [6.622, 4.666, 22.635], [3.296, 4.944, 15.32], [1.379, 7.154, 24.399], [2.732, 8.957, 19.295], [-0.38, 4.67, 22.638], [6.619, 3.193, 24.021], [8.25, 5.997, 20.752], [6.495, 3.613, 18.603], [8.369, 7.153, 24.406], [3.273, 7.392, 20.446], [-0.426, 2.24, 20.369], [4.956, 3.332, 20.625], [8.546, 8.479, 20.65], [1.461, 6.313, 20.773], [1.374, 4.346, 24.447], [6.624, 1.941, 22.435], [4.8, 9.99, 19.109], [3.128, 7.196, 22.44], [-0.388, 1.944, 22.44], [-0.33, 7.183, 15.252], [4.873, 5.785, 22.923], [-0.382, 9.916, 22.641], [6.623, 7.194, 22.444], [1.779, 5.825, 14.382], [3.119, 9.915, 22.634], [8.368, 4.345, 24.455], [8.204, 4.947, 18.776], [4.879, 4.78, 19.154], [3.121, 8.447, 24.027], [1.387, 10.474, 18.542], [-0.38, 8.449, 24.034], [8.37, 5.786, 22.93], [8.858, 9.503, 17.383], [4.871, 1.902, 24.387], [6.62, 8.446, 24.031], [3.119, 1.941, 22.435], [8.236, 0.732, 20.685], [6.622, 9.913, 22.636], [4.872, 7.151, 24.4], [-0.36, 7.953, 17.049], [-0.382, 3.198, 24.025], [3.161, 3.767, 19.056], [4.871, 0.529, 22.918], [-0.378, 7.196, 22.449], [8.368, 9.597, 24.459], [1.368, 0.533, 22.924], [4.868, 4.344, 24.447], [6.721, 7.539, 20.341], [6.827, 9.264, 19.125], [-0.308, 5.021, 19.373], [4.606, 3.953, 16.942], [1.368, 1.906, 24.391], [8.368, 0.533, 22.924], [6.576, 2.182, 20.26], [1.373, 5.786, 22.925], [2.57, 3.035, 14.906], [8.366, 1.903, 24.398], [4.912, 0.788, 20.812], [3.33, 6.22, 18.797], [4.066, 7.569, 13.215], [-0.472, 0.923, 18.846], [8.95, 3.781, 17.366], [1.746, 4.604, 17.015], [7.355, 5.749, 16.304], [1.561, 4.934, 18.739], [1.003, 6.849, 18.187], [3.235, 0.924, 18.787], [10.014, 4.612, 15.034], [8.271, 4.303, 15.68], [4.662, 8.688, 17.586], [1.352, 9.092, 16.974], [2.843, 7.769, 17.404], [8.9, 6.939, 18.366], [2.619, 1.312, 15.329], [8.711, 9.844, 19.222], [6.358, 6.275, 18.739], [5.805, 7.333, 16.558], [5.797, 8.512, 15.05], [5.615, 2.396, 16.94], [3.981, 6.579, 16.251], [4.425, 1.223, 16.003], [7.035, 2.678, 15.867], [10.023, 5.97, 12.808], [6.324, 4.967, 12.884], [6.016, 1.181, 18.462]]}, "run_times": ["melt and quench of 2 cells with the learned potential PET-MAD, 64 runs (170 atoms): 2,147 to 6,907 s each on 4 vCPUs (AMD EPYC, Intel Xeon).", "r²SCAN relaxation, 126 runs (170 atoms): 148 to 974 s each on 16 vCPUs (AMD EPYC, Intel Xeon).", "HSE06 single point, 4 runs (170 atoms): 543 to 800 s each on 16 vCPUs (AMD EPYC, Intel Xeon)."]}